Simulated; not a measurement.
{"material": "P6₃/mmc Hf(0001) on Cmcm V₂B₃(111)", "family": "joints between two conductors", "design": {"substrate": "V2B3", "film": "Hf", "fit": 1}, "method": "One abrupt interface between two stoichiometric slabs in vacuum, at 0 K, with the film strained to the substrate. Indices are on the axes of each space group's standard setting. Each crystal was relaxed beforehand in r²SCAN+rVV10 in VASP. The learned potential PET-MAD ranked its faces and endings, and with D3 chose the arrangement, and but for magnetic metals and some other magnets set the film's thinning and inner displacements and each slab's far face, which DFT holds as they are. r²SCAN+rVV10 in our DFT code (PAW, 480 eV, dipole correction) relaxed up to 6 Å on each side of the interface, and the same atoms of each slab alone, for up to three pairs of endings. The values are those of the pair with the highest work of separation less the cost of its two cuts, which is the potential's less what the bare slabs gain in DFT.", "check_against_measurements": {"summary": "The works were compared with published values for 30 pairs. The 6 pairs of solid elements, whose values rest on estimated surface energies, were 0.27 J/m² off (root mean square), but the 24 of a metal on a carbide, nitride or boride, mostly measured as liquid drops and then raised by 28% (the median by which the solid metals' calculated surface energies exceed their liquids' measured surface tensions), were 1.3 J/m² too high on average, and their differences hardly beat predicting none (1.15 against 1.26 J/m²). The work functions of 41 faces, nearly all of elements, were 0.31 eV off, and 0.11 eV too low on average. Works between other compounds, and the distance, are unchecked. About a fifth of the library was added after this comparison: most of its magnets, ordered alloys and semimetals, every crystal of over 24 atoms, and those with Pr, Nd or a noble gas.", "properties": {"work of separation": {"bar": "missed, with an error in a change of 1.18 J/m², against a bar of 0.45 and 1.44 for predicting no change", "least_change_taken_as_resolved": "1.45 J/m²"}, "contact potential": {"bar": "missed, with an error in a change of 0.41 eV, against a bar of 0.30 and 0.82 for predicting no change", "least_change_taken_as_resolved": "0.45 eV"}}}, "warnings": ["Nothing tests how far the two crystals would react in time, or whether this interface could be grown. Other faces, endings or oxygen contents can give very different values."], "substrate": {"formula": "V2B3", "space_group": "Cmcm", "lattice_lengths_A": [3.02, 18.328, 2.968], "face": "(111)", "cells_in_the_ending": 1, "outer_planes_before_relaxing": "V₂B, B at 0.3 Å, VB₂ at 0.8 Å, VB₂ at 1.6 Å", "on_the_relaxed_bare_face": "each element's outermost atom lies at a depth of 0.0 Å for B and 0.1 Å for V", "bare_work_function_eV": 4.83}, "film": {"formula": "Hf", "space_group": "P6_3/mmc", "lattice_lengths_A": [3.183, 3.183, 5.022], "face": "(0001)", "cells_in_the_ending": 1, "outer_planes_before_relaxing": "Hf, Hf at 2.5 Å", "note": "The lattice lengths are the unstrained crystal's, and the bare levels the strained film's.", "bare_work_function_eV": 4.61}, "fit": "9 cells of Hf(0001) on 2 of V₂B₃(111), with [5-4-10] along [10-1], in 78.1 Å² and 145 atoms; the film is strained by +3.6% and −4.5% in the plane and −0.2% along its normal", "values": {"work_of_separation_J_per_m2": 4.44, "shortest_distance_across_A": 2.27, "contact_potential_eV": -0.22}, "standard_errors": {"work_of_separation_J_per_m2": 0.02, "contact_potential_eV": 0.03, "shortest_distance_across_A": 0.01}, "definitions": {"work_of_separation_J_per_m2": "The energy to part the interface into two relaxed slabs, with the film still strained.", "shortest_distance_across_A": "The shortest distance between an atom of the substrate and one of the film.", "contact_potential_eV": "The film's work function less the substrate's, on the bare faces that join.", "standard_errors": "Rough allowances for tied endings, a field in a slab, charge in r²SCAN's bands or a semimetal's gap on the k-mesh. They aren't statistical, and leave out the method's own error."}, "search": ["the learned potential PET-MAD, with D3's dispersion, relaxed 48 placings of 3 pairs of endings, and has a work of separation of 4.88 J/m² for this one", "V₂B₃ ends, before relaxing and in one cell of its face, in V₂B, B at 0.3 Å, VB₂ at 0.8 Å, VB₂ at 1.6 Å", "Hf ends, before relaxing and in one cell of its face, in Hf, Hf at 2.5 Å"], "other_endings": ["in the same DFT with V₂B₃ ending in VB₂, V₂B at 0.7 Å, B at 0.9 Å, VB₂ at 1.4 Å, which ranks 0.02 J/m² behind: contact potential −0.17 eV and work of separation 4.41 J/m², with a bare work function of 4.78 eV for V₂B₃ and Hf–B nearest across (its joined cell's furthest atom, of Hf, moved 0.73 Å)", "in the same DFT with V₂B₃ ending in VB₂, VB₂ at 0.9 Å, V₂B at 1.5 Å, B at 1.7 Å, which ranks 0.21 J/m² behind: contact potential −0.07 eV and work of separation 4.22 J/m², with a bare work function of 4.68 eV for V₂B₃ and Hf–B nearest across (its joined cell's furthest atom, of Hf, moved 0.73 Å)", "another pair of endings ties with the first, in this ranking or in the potential's alone, so its values could have come first"], "bonding": "shortest distance across 2.27 Å (Hf–B, the film's atom first); contacts within 1.17 times their covalent radii and 0.7 Å of both atoms' shortest: Hf–B 24.3 per nm² at 2.27–3.00 Å, Hf–V 16.6 per nm² at 2.66–3.13 Å", "structure": {"cell_A": [[8.469, 0.0, 0.0], [-1.077, 9.225, 0.0], [0.0, 0.0, 35.84]], "symbols": "B V B B V B B V V B B V B B V B B V V B B V B B V B B V V B B V B B V B B V V B B V B B V B B V V B B V B B V B B V V B B V B B V B B V V B B V B B V B B V V B B V B B V B B V V B B V B B V B B V V B Hf Hf Hf Hf Hf Hf Hf Hf Hf Hf Hf Hf Hf Hf Hf Hf Hf Hf Hf Hf Hf Hf Hf Hf Hf Hf Hf Hf Hf Hf Hf Hf Hf Hf Hf Hf Hf Hf Hf Hf Hf Hf Hf Hf Hf", "substrate_atoms": 100, "positions_from_the_learned_potential_A": [[0.35, 1.73, 7.02], [2.38, 2.53, 7.26], [0.34, 3.37, 7.22], [2.45, 8.23, 7.77], [0.26, 9.15, 7.95], [3.47, 0.68, 7.72], [3.49, 4.26, 8.21], [1.37, 4.86, 8.45], [-0.76, 6.54, 8.64], [1.36, 7.19, 8.54], [2.5, 1.45, 9.1], [0.37, 2.31, 9.24], [2.49, 3.18, 9.29], [0.36, 7.98, 9.82], [2.48, 8.86, 9.97], [1.44, 0.48, 10.04], [1.44, 3.98, 10.44], [3.56, 4.66, 10.5], [1.44, 6.28, 10.68], [-0.68, 6.95, 10.77], [0.41, 1.22, 11.2], [2.53, 2.07, 11.3], [0.41, 2.93, 11.39], [2.53, 7.75, 11.93], [0.41, 8.61, 12.03], [3.6, 0.24, 12.13], [3.6, 3.74, 12.52], [1.48, 4.41, 12.6], [-0.63, 6.03, 12.78], [1.48, 6.7, 12.85], [2.56, 0.97, 13.27], [0.45, 1.82, 13.39], [2.57, 2.68, 13.45], [0.44, 7.52, 14.0], [2.57, 8.38, 14.12], [1.51, 0.0, 14.22], [1.51, 3.47, 14.59], [3.65, 4.15, 14.68], [1.51, 5.8, 14.87], [-0.61, 6.49, 14.93], [0.53, 0.72, 15.49], [2.63, 1.58, 15.37], [0.52, 2.43, 15.63], [2.58, 7.26, 16.18], [0.53, 8.08, 16.07], [2.55, 8.95, 16.36], [3.63, 3.24, 16.68], [1.59, 3.99, 16.64], [-0.62, 5.51, 16.85], [1.47, 6.25, 17.1], [4.58, 1.73, 7.02], [6.62, 2.53, 7.26], [4.57, 3.37, 7.22], [6.68, 8.23, 7.77], [4.5, 9.15, 7.95], [7.7, 0.68, 7.72], [7.72, 4.26, 8.21], [5.6, 4.86, 8.45], [3.47, 6.54, 8.64], [5.59, 7.19, 8.54], [6.73, 1.45, 9.1], [4.6, 2.31, 9.24], [6.73, 3.18, 9.29], [4.6, 7.98, 9.82], [6.71, 8.86, 9.97], [5.67, 0.48, 10.04], [5.67, 3.98, 10.44], [7.79, 4.66, 10.5], [5.68, 6.28, 10.68], [3.55, 6.95, 10.77], [4.64, 1.22, 11.2], [6.76, 2.07, 11.3], [4.64, 2.93, 11.39], [6.76, 7.75, 11.93], [4.64, 8.61, 12.03], [7.84, 0.24, 12.13], [7.83, 3.73, 12.53], [5.72, 4.4, 12.61], [3.6, 6.04, 12.78], [5.71, 6.71, 12.85], [6.81, 0.97, 13.32], [4.69, 1.81, 13.39], [6.81, 2.67, 13.5], [4.69, 7.52, 14.03], [6.8, 8.39, 14.15], [5.78, 0.0, 14.27], [5.76, 3.46, 14.62], [7.87, 4.15, 14.71], [5.76, 5.79, 14.83], [3.62, 6.48, 14.95], [4.73, 0.7, 15.46], [6.87, 1.58, 15.59], [4.72, 2.41, 15.62], [6.86, 7.33, 16.28], [4.71, 8.09, 16.21], [6.96, 9.01, 16.59], [7.96, 3.28, 16.79], [5.74, 3.97, 16.72], [3.66, 5.52, 16.86], [5.75, 6.17, 16.86], [3.31, 6.98, 28.82], [4.48, 5.54, 26.41], [3.3, 6.98, 23.85], [4.31, 5.53, 21.44], [2.89, 7.57, 18.64], [4.03, 0.83, 28.82], [4.12, 8.61, 26.41], [4.02, 0.83, 23.85], [4.14, 8.6, 21.36], [4.53, 1.3, 17.87], [5.89, 9.03, 28.82], [7.07, 7.59, 26.41], [5.89, 9.03, 23.85], [7.04, 7.63, 21.39], [5.8, 9.09, 18.79], [0.37, 8.0, 28.82], [1.54, 6.56, 26.41], [0.36, 8.0, 23.85], [1.55, 6.67, 21.37], [-0.09, 7.69, 18.73], [3.67, 3.9, 28.82], [4.84, 2.46, 26.41], [3.66, 3.9, 23.85], [4.94, 2.43, 21.3], [3.62, 3.82, 19.01], [6.61, 2.88, 28.82], [7.78, 1.44, 26.41], [6.61, 2.88, 23.85], [7.96, 1.42, 21.25], [6.87, 2.95, 18.94], [1.09, 1.85, 28.82], [2.26, 0.41, 26.41], [1.08, 1.85, 23.85], [2.49, 0.47, 20.71], [1.06, 1.49, 17.86], [6.25, 5.95, 28.82], [7.42, 4.51, 26.41], [6.25, 5.95, 23.85], [7.39, 4.56, 21.44], [5.91, 5.93, 19.09], [0.73, 4.93, 28.82], [1.9, 3.49, 26.41], [0.72, 4.93, 23.85], [1.89, 3.39, 21.44], [0.84, 4.87, 19.07]], "relaxed_positions_A": [[0.35, 1.73, 7.02], [2.38, 2.53, 7.26], [0.34, 3.37, 7.22], [2.45, 8.23, 7.77], [0.26, 9.15, 7.95], [3.47, 0.68, 7.72], [3.49, 4.26, 8.21], [1.37, 4.86, 8.45], [-0.76, 6.54, 8.64], [1.36, 7.19, 8.54], [2.5, 1.45, 9.1], [0.37, 2.31, 9.24], [2.49, 3.18, 9.29], [0.36, 7.98, 9.82], [2.48, 8.86, 9.97], [1.44, 0.48, 10.04], [1.44, 3.98, 10.44], [3.56, 4.66, 10.5], [1.44, 6.28, 10.68], [-0.68, 6.95, 10.77], [0.41, 1.22, 11.2], [2.53, 2.07, 11.3], [0.41, 2.93, 11.39], [2.53, 7.75, 11.93], [0.41, 8.61, 12.03], [3.6, 0.24, 12.13], [3.6, 3.75, 12.53], [1.49, 4.41, 12.6], [-0.63, 6.04, 12.78], [1.48, 6.69, 12.86], [2.57, 0.97, 13.28], [0.45, 1.82, 13.4], [2.56, 2.69, 13.47], [0.44, 7.52, 14.01], [2.57, 8.38, 14.13], [1.51, 0.01, 14.23], [1.51, 3.48, 14.6], [3.65, 4.15, 14.7], [1.5, 5.8, 14.89], [-0.62, 6.5, 14.96], [0.53, 0.73, 15.5], [2.63, 1.57, 15.39], [0.51, 2.44, 15.65], [2.58, 7.25, 16.23], [0.53, 8.08, 16.1], [2.55, 8.94, 16.36], [3.62, 3.21, 16.74], [1.58, 4.0, 16.67], [-0.62, 5.52, 16.87], [1.47, 6.24, 17.14], [4.58, 1.73, 7.02], [6.62, 2.53, 7.26], [4.57, 3.37, 7.22], [6.68, 8.23, 7.77], [4.5, 9.15, 7.95], [7.7, 0.68, 7.72], [7.72, 4.26, 8.21], [5.6, 4.86, 8.45], [3.47, 6.54, 8.64], [5.59, 7.19, 8.54], [6.73, 1.45, 9.1], [4.6, 2.31, 9.24], [6.73, 3.18, 9.29], [4.6, 7.98, 9.82], [6.71, 8.86, 9.97], [5.67, 0.48, 10.04], [5.67, 3.98, 10.44], [7.79, 4.66, 10.5], [5.68, 6.28, 10.68], [3.55, 6.95, 10.77], [4.64, 1.22, 11.2], [6.76, 2.07, 11.3], [4.64, 2.93, 11.39], [6.76, 7.75, 11.93], [4.64, 8.61, 12.03], [7.84, 0.24, 12.13], [7.84, 3.74, 12.54], [5.73, 4.4, 12.62], [3.6, 6.04, 12.78], [5.71, 6.71, 12.86], [6.81, 0.97, 13.33], [4.69, 1.82, 13.41], [6.8, 2.67, 13.51], [4.68, 7.51, 14.04], [6.8, 8.39, 14.17], [5.77, 0.0, 14.28], [5.75, 3.47, 14.64], [7.86, 4.15, 14.73], [5.76, 5.8, 14.85], [3.6, 6.47, 14.95], [4.72, 0.71, 15.48], [6.87, 1.58, 15.6], [4.72, 2.41, 15.66], [6.85, 7.33, 16.36], [4.69, 8.09, 16.2], [6.94, 9.03, 16.58], [7.95, 3.27, 16.81], [5.74, 3.96, 16.75], [3.64, 5.48, 16.84], [5.69, 6.18, 16.9], [3.36, 6.98, 28.83], [4.54, 5.54, 26.41], [3.36, 6.98, 23.86], [4.43, 5.56, 21.46], [3.01, 7.41, 18.75], [4.08, 0.83, 28.83], [4.18, 8.62, 26.41], [4.08, 0.83, 23.86], [4.26, 8.62, 21.4], [4.39, 1.24, 17.99], [5.95, 9.03, 28.83], [7.12, 7.59, 26.41], [5.94, 9.03, 23.86], [7.11, 7.61, 21.43], [5.84, 9.07, 18.79], [0.42, 8.0, 28.83], [1.59, 6.57, 26.41], [0.42, 8.0, 23.86], [1.6, 6.62, 21.41], [0.03, 7.74, 18.79], [3.72, 3.9, 28.83], [4.89, 2.47, 26.41], [3.72, 3.9, 23.86], [5.01, 2.42, 21.35], [3.74, 3.92, 19.03], [6.67, 2.88, 28.83], [7.84, 1.44, 26.41], [6.66, 2.88, 23.86], [8.05, 1.39, 21.22], [6.86, 2.92, 18.95], [1.14, 1.85, 28.83], [2.31, 0.42, 26.41], [1.13, 1.85, 23.86], [2.57, 0.4, 20.87], [1.07, 1.5, 17.9], [6.31, 5.95, 28.83], [7.48, 4.52, 26.41], [6.3, 5.95, 23.86], [7.45, 4.5, 21.46], [6.05, 5.93, 19.12], [0.78, 4.93, 28.83], [1.95, 3.49, 26.41], [0.77, 4.93, 23.86], [1.98, 3.34, 21.42], [0.84, 4.82, 19.09]], "largest_force_eV_per_A": 0.074}, "run_times": ["structure search with the learned potential PET-MAD and D3 (145 atoms): 343 s on 16 vCPUs (AMD EPYC).", "r²SCAN+rVV10 relaxation of a slab in our DFT code, 7 runs (45 to 145 atoms): 48 to 372 s each on 16 vCPUs (AMD EPYC, Intel Xeon).", "r²SCAN+rVV10 single point of a slab in our DFT code, 7 runs (45 to 145 atoms): 32 to 414 s each on 16 vCPUs (AMD EPYC, Intel Xeon)."]}